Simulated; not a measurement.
{"formula": "SrUBr6", "space_group": "C2/c", "property": "effective masses", "method": {"name": "r²SCAN+rVV10 without spin–orbit coupling or phonons, as the bare bands' conductivity masses, averaged over each edge's carriers at 300 K", "program": "The DFT code and BoltzTraP2 26.3.1"}, "notes": ["The layers lie in the ab plane.", "A carrier's mass is the harmonic mean over directions.", "The distance to the next band is the least at one k-point, among the states within 0.1 eV of the edge.", "A density-of-states mass is that of one band with both spins which would hold as many carriers.", "The moments are held in their order, which a real crystal may have lost at 300 K. Another order, even of nearly the same energy, can halve or double a heavy mass.", "Values are capped at 50 mₑ. A heavier mass is only rough, and the interpolation's noise can make it far too light.", "In reality an actinide's 5f bands are much changed by spin–orbit coupling and by correlation, which are left out, so the figures for any edge that is made of them are only a rough guide.", "Coordinates of k are in the reciprocal axes of the conventional cell.", "The remaining notes are on the crystal's structure and ground state.", "A partly filled 5f shell has several states in r²SCAN, and a calculation can end in one that is up to 0.1 eV per atom above the lowest, with another gap and another ranking of the magnetic orders.", "The ground state's moments on uranium are the spins alone, without the orbital moments that spin–orbit coupling brings. The real moments on uranium, and their order, may be quite different, or they may vanish.", "r²SCAN puts the filled 5f levels of uranium too high and the empty ones too low, so the real gap may be much wider than r²SCAN's, as it was by 1.5 to 2 eV in our tests of three dioxides.", "With spin–orbit coupling a gap in r²SCAN+rVV10 is usually too narrow, so it needn't be nearer the real one than the gap without.", "r²SCAN+rVV10 can choose the wrong magnetic order, or give one to a crystal that really has none."], "caution": "Some of these results are doubtful; see the notes after them.", "values": {"electron_mass_mₑ": "over 50", "electron_masses_by_direction_mₑ": {"at 7° from c": "over 50", "at 7° from the normal to the bc plane": "over 50", "along b": "over 50"}, "electron_mass_within_layers_mₑ": "over 50", "electron_density_of_states_mass_mₑ": 16, "effective_density_of_conduction_states_at_300_K_per_cm3": 1.6e+21, "conduction_bottom_at": "Γ", "distance_to_the_next_conduction_band_of_its_spin_eV": 0.0, "distance_to_the_conduction_bottom_of_the_other_spin_eV": 0.95, "hole_mass_mₑ": "over 50", "hole_masses_by_direction_mₑ": {"at 3° from a": "over 50", "along b": "over 50", "at 3° from the normal to the ab plane": "over 50"}, "hole_mass_within_layers_mₑ": "over 50", "hole_density_of_states_mass_mₑ": 18, "effective_density_of_valence_states_at_300_K_per_cm3": 1.9e+21, "valence_top_at": "near k = (0.29, 1, −0.54)", "distance_to_the_next_valence_band_of_its_spin_eV": 0.0, "distance_to_the_valence_top_of_the_other_spin_eV": 1.36}, "structure": {"cell": {"a": 7.634, "b": 12.697, "c": 12.715, "beta": 101.81}, "sites": [["Sr", "4e", 0, 0.0775, 0.25], ["U", "4e", 0, 0.4172, 0.25], ["Br", "8f", 0.107, 0.2625, 0.1225], ["Br", "8f", 0.1136, 0.4259, 0.6278], ["Br", "8f", 0.1533, 0.0839, 0.6195]], "relaxed_in": "r²SCAN+rVV10", "starting_structure": "a guess, made by putting other elements into another crystal's structure, and relaxing or resizing it with learned potentials"}, "ground_state": {"method": "r²SCAN+rVV10", "program": "dft", "energy_above_hull_meV_per_atom": 38, "magnetic_order": "ferromagnetic", "kind_of_order_is_decided_in_this_method": false}, "notes_on_the_results": {"notes": ["Electrons, whose edge lies at Γ: 77 mₑ at 7° from c, 200 at 7° from the normal to the bc plane and 1800 along b, with a harmonic mean of 160. Within the layers the mass runs from 170 mₑ along a to 1800 along b, with a harmonic mean of 320. Their density-of-states mass, that of one band with both spins which would hold as many carriers as all their valleys do, is 15.8 mₑ. At the edge's own wavevector, the next band of its spin lies 0.03 eV higher. Among the states within 0.1 eV of the edge, that vertical distance falls to zero. The other spin's edge lies about 0.95 eV higher.", "Holes, whose edge lies at a point near k = (0.29, 1, −0.54): 68 mₑ at 3° from a, 84 along b and 140 at 3° from the normal to the ab plane, with a harmonic mean of 88. Within the layers the mass runs from 68 mₑ along a to 84 along b, with a harmonic mean of 75. Their density-of-states mass, that of one band with both spins which would hold as many carriers as all their valleys do, is 18.2 mₑ. At the edge's own wavevector, the next band of its spin lies 0.02 eV lower. Among the states within 0.1 eV of the edge, that vertical distance falls to zero. The other spin's edge lies about 1.36 eV lower.", "The gap of these bands, 0.93 eV, is well under HSE06's, 3.08, so their edges may be other states than the real ones, or have other shapes.", "The interpolation failed our checks on a uniform k-mesh of 96 points, so these masses are from one of 288, with any finer points near the band edges.", "The remaining notes are on the crystal's structure and ground state.", "The magnetic order is undecided, since the states that were compared may fill their orbitals differently."], "on_the_method": {"known_error": "We have no test on magnets or on bands as narrow as its electrons' and holes', whose masses depend strongly on the functional, and whose real carriers often hop as small polarons."}}, "run_times": {"this_property": ["r²SCAN+rVV10 single point with band energies, 10 runs (16 atoms, 63 k-points, spin-polarised): from 45 s (bands at 2 k-points) to 3.1 min (bands at 320 k-points) on 16 vCPUs, summing to 17 min.", "BoltzTraP2, band interpolation and Boltzmann transport, 2 runs (16 atoms, 8 bands): 2 s (32 irreducible k-points) and 3 s (170 irreducible k-points) on 4 vCPUs (AMD EPYC).", "Together these used 4.5 vCPU-hours."]}}